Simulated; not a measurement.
{"title": "On amorphous ZrF₄, one Zr atom takes 2 acac in exchange for the surface's halide", "sort": "ligand exchange", "process": "A model of a step in thermal atomic layer etching. Materials and reagents are varied systematically, so this pair needn't be a known or workable etch.", "surface": "amorphous ZrF₄. The reacting atom is one of the top Zr atoms, chosen for its low coordination. It starts with 6 F as neighbours, of which 1 F is terminal.", "notation": "Each energy is that of its equation's right side less the left, so it's negative where energy is released. What isn't in square brackets is a gas. acac is acetylacetonate.", "series": [{"series": "On fluorides and fluorinated surfaces, a metal atom takes 2 acac in exchange for the surface's halide", "what_changes": "the surface", "here": "amorphous ZrF₄"}, {"series": "On surfaces of ZrF₄, a metal atom takes 2 acac in exchange for the surface's halide", "what_changes": "the face or the site", "here": "amorphous ZrF₄"}, {"series": "On amorphous ZrF₄, one Zr atom takes 2 of an anionic ligand in exchange for the surface's halide", "what_changes": "the ligand", "here": "acac"}, {"series": "On amorphous ZrF₄, one Zr atom takes one acac after another", "what_changes": "their number", "here": 2}], "method": {"slab": "The slab is the lowest of 16 melts that were quenched within about 25 ps by the learned potential PET-MAD with D3(BJ). Both its sides were relaxed in r²SCAN+rVV10 before its lowest atoms were held. For this record DFT relaxed all but the 29 held atoms of the slab's 105 (Zr₂₁F₈₄), in a periodic cell of 11.80 by 11.80 Å at 90° (1.39 nm²) that is 32.5 Å high.", "dft": "Plane-wave PAW DFT in our DFT code, with a cutoff of 570 eV (around which the plane waves fade out), the Γ point alone, Gaussian smearing of 0.02 eV and a dipole correction. Each gas is one molecule in a box, at the same cutoff. Structures were converged on r²SCAN+rVV10's own forces, to 0.03 eV/Å unless a doubt says otherwise, by our optimiser, in which a learned potential only chooses the next point. Each energy is then a single point with a search for lower electronic states, magnetic ones included. The values in HSE06-D3(BJ), rev-vdW-DF2, RPBE and ωB97M-V are such single points on r²SCAN+rVV10's structures, and not those methods' own minima or saddles. RPBE has no dispersion term, so can put a state that dispersion binds, as it does a large adsorbed molecule, far too high.", "search": "Each changed surface was searched with the potential PET-MAD-S 1.6, learned from r²SCAN without spin, with D3(BJ) added, in 144 to 528 relaxations from random starts, short hot dynamics, ligands placed anew and hops of anions. Only forms in which every ligand is whole and bonded to the reacting atom, and no other metal atom has moved by over 1.6 Å, were counted. Those counts include a deeper search, from new starts and with more moves of anions, for the surface with 2 acac on its Zr atom and 2 F fewer and the surface without its Zr atom and 4 F. Molecules' shapes and spins were searched with the learned potential OrbMol-v2. DFT relaxed the lowest one or few of each, and its own lowest is given. A lower form may exist."}, "known_errors": ["This sort missed our check against the temperatures at which chlorosilanes and TiCl₄ begin to etch fluoride powders, which tests only an order. Over 17 cases, the energy of an atom's whole removal from one flat face in r²SCAN+rVV10 put 28 of 38 like pairs (74%) in the measured order, where the mark was 75% and chance gives 50%. Those cases rest on seven slabs, and no other ligand or sort of surface was tested.", "Those repeats were made without any deeper search. On halides, slabs with 1.5 to 2.1 times the atoms changed 12 cases' energies by 0.076 eV on average (2.1% of their mean size), and by at most 0.22. VASP, on the same structures and where it found the same total moments, changed 26 cases' energies by 0.035 eV on average (1.3% of their mean size), and by at most 0.18. A finer k-mesh changed 24 cases' energies by 0.007 eV on average (0.2% of their mean size), and by at most 0.08.", "With two or more ligands on the atom, one search alone can miss a far lower form. ", "Molecules and crystals passed our check of the changes between like cases, against measured or tabulated enthalpies, which include the vibrations that these energies lack. r²SCAN+rVV10's mean errors, with their shares of the enthalpies' mean size, were 0.17 eV (5%) for 19 sublimations of halides, 0.10 eV (9%) for 13 gaseous dimers and adducts, 0.31 eV (33%) for 9 gas reactions that each exchange two to four F for Cl (half of it from InF₃ alone) and 0.33 eV (35%) for 4 reactions that form gaseous acetylacetonates. In the first two groups its values mostly lie above the enthalpies. On r²SCAN+rVV10's structures the four shares were 4, 8, 50 and 52% in HSE06-D3(BJ); 11, 10, 39 and 46% in rev-vdW-DF2; 43, 42, 41 and 53% in RPBE; 4, 5, 35 and 24% in ωB97M-V.", "Energies are electronic ones, extrapolated to no smearing, with no zero-point, thermal or entropy terms and no spin–orbit coupling. They hold for this slab and coverage, and the slab's size wasn't varied for this case.", "These are differences between minima. No barrier was calculated, nor any decomposition of the ligands, and each gas is the one written molecule, though some would condense or form larger ones."], "doubts": ["An amorphous surface has many unlike sites, and this is one site of one small model.", "Some of these results are doubtful; see the notes after them."], "values": [{"quantity": "energy to take up the last ligand from its acid", "definition": "[the surface with 1 acac on its Zr atom and 1 F fewer] + Hacac → [the surface with 2 acac on its Zr atom and 2 F fewer] + HF", "eV": {"r²SCAN+rVV10": -0.54, "HSE06-D3(BJ)": -0.5, "rev-vdW-DF2": -0.3, "RPBE": 1.06, "ωB97M-V": -0.63}, "agreement": "The 4 methods with dispersion agree on the sign, and span 0.33 eV, or 61% of r²SCAN+rVV10's value. RPBE, without dispersion, has the opposite sign to r²SCAN+rVV10."}, {"quantity": "energy for the atom to leave with its ligands", "definition": "[the surface with 2 acac on its Zr atom and 2 F fewer] → [the surface without its Zr atom and 4 F] + ZrF₂(acac)₂", "eV": {"r²SCAN+rVV10": 3.8, "HSE06-D3(BJ)": 3.52, "rev-vdW-DF2": 2.96, "ωB97M-V": 3.81}}, {"quantity": "energy for the atom to leave as its plain halide", "definition": "[the starting surface] → [the surface without its Zr atom and 4 F] + ZrF₄", "eV": {"r²SCAN+rVV10": 2.97, "HSE06-D3(BJ)": 2.73, "rev-vdW-DF2": 2.39, "ωB97M-V": 2.97}}, {"quantity": "energy of the whole removal from this site", "definition": "[the starting surface] + 2 Hacac → [the surface without its Zr atom and 4 F] + ZrF₂(acac)₂ + 2 HF", "eV": {"r²SCAN+rVV10": 2.54, "HSE06-D3(BJ)": 2.31, "rev-vdW-DF2": 2.15, "ωB97M-V": 2.37}}, {"quantity": "energy to take up the last ligand from another reagent", "definition": "[the surface with 1 acac on its Zr atom and 1 F fewer] + Sn(acac)₂ → [the surface with 2 acac on its Zr atom and 2 F fewer] + SnF(acac)", "eV": {"r²SCAN+rVV10": -0.76, "HSE06-D3(BJ)": -0.73, "rev-vdW-DF2": -0.57, "RPBE": 0.49, "ωB97M-V": -0.78}, "agreement": "The 4 methods with dispersion agree on the sign, and span 0.21 eV, or 28% of r²SCAN+rVV10's value. RPBE, without dispersion, has the opposite sign to r²SCAN+rVV10."}, {"quantity": "energy of the whole removal from this site by that reagent", "definition": "[the starting surface] + 2 Sn(acac)₂ → [the surface without its Zr atom and 4 F] + ZrF₂(acac)₂ + 2 SnF(acac)", "eV": {"r²SCAN+rVV10": 2.08, "HSE06-D3(BJ)": 1.85, "rev-vdW-DF2": 1.63, "ωB97M-V": 2.08}}], "notes": ["In the search for the surface with 2 acac on its Zr atom and 2 F fewer, the learned potential met a form 0.20 eV below its own lowest, in which a ligand was no longer bonded to the reacting atom, and which DFT didn't calculate. That form was passed over, so the state may be metastable."], "states": {"about": "All of these are r²SCAN+rVV10's, unless a key names another method. An atom's number is its place in the cell, and a bonded neighbour is any atom within about 1.3 times the sum of the covalent radii. A slab's gap and edges are those of the whole thin slab at its k-points, surface states and underside included, so they aren't the material's own. Where a molecule has no bound empty level, its LUMO is a state of its box. The dipole is the whole cell's, and is positive where its positive end is on top. Numbers differ from state to state. Positions are those of the reacting atom, its ligands and their bonded neighbours, or of the atoms around a vacancy, with the vacuum along +z.", "each": [{"state": "the starting surface", "formula": "Zr₂₁F₈₄", "bonded_neighbours_Å": {"Zr91": "F26 1.87, F61 2.02, F31 2.03, F56 2.04, F35 2.05, F71 2.12"}, "bonds_that_tie_it_to_the_surface_Å": {"Zr91": [2.02, 2.03, 2.04, 2.05, 2.12]}, "bader_charges_e": {"Zr91": 2.89}, "gap_eV": {"r²SCAN+rVV10": 5.57, "HSE06-D3(BJ)": 7.06}, "band_edges_from_the_vacuum_eV": {"r²SCAN+rVV10": {"highest_filled": -10.66, "lowest_empty": -5.09}, "HSE06-D3(BJ)": {"highest_filled": -11.84, "lowest_empty": -4.78}}, "dipole_e_Å": -0.31, "positions_Å": "F26 0.28 5.49 17.56; F31 -1.58 5.10 15.17; F35 2.39 5.20 15.39; F56 0.40 7.38 15.39; F61 0.55 3.36 15.47; F71 0.56 5.50 13.59; Zr91 0.37 5.36 15.69"}, {"state": "the surface with 1 acac on its Zr atom and 1 F fewer", "formula": "Zr₂₁C₅H₇O₂F₈₃", "other_starts_relaxed_by_dft_lie_higher_by_eV": [0.01, 0.25, 0.3], "bonded_neighbours_Å": {"Zr90": "O105 2.06, O111 2.07, F55 2.07, F60 2.07, F30 2.10, F34 2.10, F70 2.11"}, "bonds_that_tie_it_to_the_surface_Å": {"Zr90": [2.07, 2.07, 2.1, 2.1, 2.11]}, "ligands'_bonds_to_metal_atoms_Å": ["acac: O105–Zr90 2.06, O111–Zr90 2.07"], "rise_from_its_starting_place_Å": -0.03, "bader_charges_e": {"Zr90": 2.86, "O105": -1.22, "O111": -1.22, "sum over the ligands": -0.52}, "gap_eV": {"r²SCAN+rVV10": 3.42, "HSE06-D3(BJ)": 4.25}, "dipole_e_Å": 0.95}, {"state": "the surface with 2 acac on its Zr atom and 2 F fewer", "formula": "Zr₂₁C₁₀H₁₄O₄F₈₂", "other_starts_relaxed_by_dft_lie_higher_by_eV": [0.0, 0.29, 0.38], "bonded_neighbours_Å": {"Zr89": "O110 2.05, O124 2.07, O118 2.11, F69 2.10, F55 2.17, F30 2.18, F60 2.22, F34 2.23"}, "bonds_that_tie_it_to_the_surface_Å": {"Zr89": [2.1, 2.17, 2.18, 2.22, 2.23]}, "ligands'_bonds_to_metal_atoms_Å": ["acac: O104–Zr93 2.06, O110–Zr89 2.05", "acac: O118–Zr89 2.11, O124–Zr89 2.07"], "rise_from_its_starting_place_Å": -0.05, "bader_charges_e": {"Zr89": 2.86, "O104": -1.24, "O110": -1.25, "O118": -1.23, "O124": -1.23, "sum over the ligands": -1.1}, "gap_eV": {"r²SCAN+rVV10": 3.21, "HSE06-D3(BJ)": 4.02}, "band_edges_from_the_vacuum_eV": {"r²SCAN+rVV10": {"highest_filled": -6.19, "lowest_empty": -2.98}, "HSE06-D3(BJ)": {"highest_filled": -6.68, "lowest_empty": -2.65}}, "dipole_e_Å": 1.43}, {"state": "Hacac", "formula": "C₅H₈O₂", "bonded_neighbours_Å": {"H1": "O8 1.03"}, "bader_charges_e": {"H1": 0.65, "O8": -1.2}}, {"state": "HF", "formula": "HF", "bonded_neighbours_Å": {"H1": "F2 0.92"}, "bader_charges_e": {"H1": 0.72, "F2": -0.72}}, {"state": "the surface without its Zr atom and 4 F", "formula": "Zr₂₀F₈₀", "other_starts_relaxed_by_dft_lie_higher_by_eV": [0.04, 0.15, 0.18, 0.2], "bonded_neighbours_Å": {"F26": "Zr81 1.88", "F67": "Zr86 2.07, Zr82 2.27", "Zr81": "F26 1.88, F5 2.03, F22 2.06, F23 2.13, F55 2.13, F24 2.14, F15 2.39", "Zr82": "8 F at 1.87 to 2.27", "Zr86": "8 F at 2.04 to 2.71", "F34": "Zr90 1.88", "Zr100": "F20 1.88, F30 1.91, F47 2.07, F39 2.08, F45 2.10, F68 2.21", "Zr91": "F40 1.86, F33 2.06, F15 2.08, F19 2.12, F18 2.14, F1 2.26, F58 2.27"}, "gap_eV": {"r²SCAN+rVV10": 5.75, "HSE06-D3(BJ)": 7.24}, "dipole_e_Å": -0.05, "positions_Å": "F26 10.08 4.78 15.34; F34 16.35 15.96 15.55; F67 12.20 6.80 13.77; Zr81 9.21 3.91 13.92; Zr82 11.97 9.03 14.14; Zr86 11.76 6.28 11.81; Zr91 7.92 8.02 14.15; Zr100 13.15 12.91 14.83"}, {"state": "ZrF₂(acac)₂", "formula": "ZrC₁₀H₁₄O₄F₂", "bonded_neighbours_Å": {"Zr1": "F2 1.92, F3 1.92, O4 2.10, O18 2.10, O10 2.19, O24 2.19"}, "bader_charges_e": {"Zr1": 2.78, "F2": -0.71, "F3": -0.71, "O4": -1.25, "O10": -1.25, "O18": -1.25, "O24": -1.25}, "homo_lumo_gap_eV": {"r²SCAN+rVV10": 3.64, "HSE06-D3(BJ)": 4.45}, "positions_Å": "Zr1 11.36 11.37 10.35; F2 12.12 11.00 12.08; F3 12.26 13.01 9.88; O4 12.61 10.22 9.12; C5 12.54 9.08 8.53; C6 13.65 8.77 7.59; C7 11.51 8.16 8.75; C8 10.48 8.37 9.69; C9 9.47 7.29 9.93; O10 10.36 9.43 10.37; H11 14.60 8.82 8.13; H12 13.69 9.54 6.82; H13 13.55 7.79 7.13; H14 11.54 7.22 8.22; H15 9.51 7.01 10.98; H16 9.63 6.42 9.31; H17 8.47 7.70 9.75; O18 9.58 12.13 11.18; C19 8.37 12.30 10.79; C20 7.41 12.72 11.84; C21 7.96 12.11 9.47; C22 8.84 11.79 8.42; C23 8.33 11.71 7.02; O24 10.08 11.57 8.59; H25 6.40 12.85 11.46; H26 7.75 13.66 12.29; H27 7.40 11.98 12.64; H28 6.92 12.28 9.23; H29 8.57 10.72 6.61; H30 8.87 12.43 6.40; H31 7.26 11.89 6.95"}, {"state": "ZrF₄", "formula": "ZrF₄", "bonded_neighbours_Å": {"Zr1": "F5 1.90, F3 1.90, F2 1.90, F4 1.90"}, "bader_charges_e": {"Zr1": 2.75, "F5": -0.69}}, {"state": "Sn(acac)₂", "formula": "SnC₁₀H₁₄O₄", "bonded_neighbours_Å": {"Sn1": "O8 2.15, O22 2.15, O2 2.26, O16 2.26"}, "bader_charges_e": {"Sn1": 1.45, "O22": -1.25}}, {"state": "SnF(acac)", "formula": "SnC₅H₇O₂F", "bonded_neighbours_Å": {"Sn1": "F2 1.96, O9 2.13, O3 2.13"}, "bader_charges_e": {"Sn1": 1.44, "F2": -0.76, "O9": -1.25}}]}, "notes_on_the_results": {"doubts": ["In the surface with 2 acac on its Zr atom and 2 F fewer the ligands come within 2.5 Å of their periodic images, so its energy is that of a crowded layer."]}, "run_times": ["r²SCAN+rVV10 relaxation in our DFT code, with the learned potential PET-MAD choosing the steps, 19 runs (100 to 131 atoms): 66 to 1,055 s each on 16 vCPUs (AMD EPYC, Intel Xeon).", "r²SCAN+rVV10 single point in our DFT code, with a search for lower electronic states, 19 runs (100 to 131 atoms): 83 to 688 s each on 16 vCPUs (AMD EPYC, Intel Xeon, Intel Xeon 6975P-C).", "search for low forms with the learned potential PET-MAD and D3(BJ), 8 runs (100 to 131 atoms): 1,518 to 4,504 s each on 16 vCPUs (AMD EPYC, Intel Xeon).", "rev-vdW-DF2 single point in our DFT code, with a search for lower electronic states, 5 runs (100 to 131 atoms): 84 to 213 s each on 16 vCPUs (AMD EPYC, Intel Xeon).", "RPBE single point in our DFT code, with a search for lower electronic states, 5 runs (100 to 131 atoms): 38 to 93 s each on 16 vCPUs (AMD EPYC, AMD EPYC 9755, Intel Xeon).", "HSE06-D3(BJ) single point in our DFT code, with a search for lower electronic states, 5 runs (100 to 131 atoms): 17 to 21 s each on one H100.", "ωB97M-V single point in our DFT code, with a search for lower electronic states, 5 runs (100 to 131 atoms): 43 to 83 s each on one H100.", "search for a molecule's low forms with the learned potential OrbMol-v2, 6 runs (2 to 31 atoms): 13 to 932 s each on 8 vCPUs (AMD EPYC, Intel Xeon).", "r²SCAN+rVV10 relaxation of a molecule in our DFT code, with the learned potential OrbMol-v2 choosing the steps, 6 runs (2 to 31 atoms): 12 to 823 s each on 16 vCPUs (AMD EPYC).", "r²SCAN+rVV10 single point of a molecule in our DFT code, with a search for lower electronic states, 4 runs (2 to 16 atoms): 32 to 53 s each on 8 vCPUs (AMD EPYC).", "rev-vdW-DF2 single point of a molecule in our DFT code, with a search for lower electronic states, 4 runs (2 to 16 atoms): 18 to 34 s each on 8 vCPUs (AMD EPYC).", "RPBE single point of a molecule in our DFT code, with a search for lower electronic states, 4 runs (2 to 16 atoms): 9 to 20 s each on 8 vCPUs (AMD EPYC).", "HSE06-D3(BJ) single point of a molecule in our DFT code, with a search for lower electronic states, 5 runs (5 to 31 atoms): 12 to 19 s each on one H200.", "ωB97M-V single point of a molecule in our DFT code, with a search for lower electronic states, 5 runs (5 to 31 atoms): 14 to 33 s each on one H200.", "HSE06-D3(BJ) single point of a molecule in our DFT code, with a search for lower electronic states (2 atoms): 19 s on 8 vCPUs (AMD EPYC).", "ωB97M-V single point of a molecule in our DFT code, with a search for lower electronic states (2 atoms): 66 s on 8 vCPUs (AMD EPYC).", "r²SCAN+rVV10 single point of a molecule in our DFT code, with a search for lower electronic states, 2 runs (29 to 31 atoms): 47 to 67 s each on 16 vCPUs (AMD EPYC).", "rev-vdW-DF2 single point of a molecule in our DFT code, with a search for lower electronic states, 2 runs (29 to 31 atoms): 32 to 38 s each on 16 vCPUs (AMD EPYC).", "RPBE single point of a molecule in our DFT code, with a search for lower electronic states, 2 runs (29 to 31 atoms): 17 to 25 s each on 16 vCPUs (AMD EPYC)."]}